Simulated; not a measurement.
{"series": "Capture at the levels of La_Hf–Zr_Hf in monoclinic HfO₂", "what_changes": "the charge", "about": "These values are gathered from the members' own records, and the series may have further members that aren't given here. A pair of members is compared in the methods that have both. The methods disagree on it if two put it in opposite orders, each by more than any stated margin, and it's otherwise too close to tell if one is within that margin. Signs are counted likewise. A percentage is null where the mean size is within the margin. Agreement between methods doesn't show that they're right.", "quantities": [{"quantity": "the level above the valence band, in eV", "methods_and_checks": ["DFT, in supercells of 120 to 224 sites, with the screened hybrid HSE06, r²SCAN with 1/ε∞ of exact exchange (DD-r²SCAN), the middle-range hybrid HISS and plain r²SCAN. Each has its own band edges and its own curves, along the line between the two charges' minima. A small v is a vacancy. HSE06's levels passed their lab check, missing 55 measured ones, mostly in Si, Ge and GaN, by 0.13 eV on average (10% of the gap), while HISS's and r²SCAN's failed it. HSE06's differences within a host missed by 0.14 eV, nearly their own mean size, its only three in oxides were about 0.4 eV too shallow, and no gate oxide or silicon nitride was checked."], "members": [{"member": "(+2/+1)", "note": "Its own record has further notes.", "HSE06": 0.23, "DD-r²SCAN": 0.72, "HISS": 0.76}, {"member": "(+1/0)", "note": "Its own record has further notes.", "HSE06": 0.32, "DD-r²SCAN": 0.72, "HISS": 0.7}, {"member": "(0/-1)", "HSE06": 0.76, "DD-r²SCAN": 1.2, "HISS": 1.19, "r²SCAN": 0.16}], "agreement": {"margin": 0.03, "all methods": {"on_each_member's_sign": {"agree": 3, "disagree": 0}}, "DD-r²SCAN against HSE06": {"on_each_member's_sign": {"agree": 3, "disagree": 0}, "on_each_pair's_order": {"disagree": 0}, "mean_difference": 0.443, "mean_absolute_difference_as_percent_of_the_mean_size": 101.5, "mean_absolute_difference_in_changes_between_members_as_percent_of_their_mean_size": 17.0}, "HISS against HSE06": {"on_each_member's_sign": {"agree": 3, "disagree": 0}, "mean_difference": 0.447, "mean_absolute_difference_as_percent_of_the_mean_size": 102.3, "mean_absolute_difference_in_changes_between_members_as_percent_of_their_mean_size": 28.3}}}, {"quantity": "the mean of the two charges' relaxation energies, in eV", "methods_and_checks": ["DFT, in supercells of 120 to 224 sites, with the screened hybrid HSE06, r²SCAN with 1/ε∞ of exact exchange (DD-r²SCAN), the middle-range hybrid HISS and plain r²SCAN. Each has its own band edges and its own curves, along the line between the two charges' minima. A small v is a vacancy. These missed their lab check: 20 in HSE06, mostly in GaN, were too large by 0.17 eV on average (53% of their mean), as an offset and not a factor, though changes within a host were good to 28%."], "members": [{"member": "(+2/+1)", "note": "Its own record has further notes. HSE06's, DD-r²SCAN's and HISS's rest on an extended curve.", "HSE06": 1.14, "DD-r²SCAN": 1.24, "HISS": 1.41}, {"member": "(+1/0)", "note": "Its own record has further notes. HSE06's, DD-r²SCAN's and HISS's rest on an extended curve.", "HSE06": 1.31, "DD-r²SCAN": 1.25, "HISS": 1.37}, {"member": "(0/-1)", "note": "HSE06's, DD-r²SCAN's and r²SCAN's rest on an extended curve.", "HSE06": 1.32, "DD-r²SCAN": 1.42, "HISS": 1.51}]}, {"quantity": "the classical barrier to capturing an electron, in eV, where the level is in the gap and the curves give one under 2.5", "methods_and_checks": ["DFT, in supercells of 120 to 224 sites, with the screened hybrid HSE06, r²SCAN with 1/ε∞ of exact exchange (DD-r²SCAN), the middle-range hybrid HISS and plain r²SCAN. Each has its own band edges and its own curves, along the line between the two charges' minima. A small v is a vacancy. These missed their lab check: half of 16 in HSE06 were 0.12 to 2.3 eV where the measured activation energy is under 0.09, so a high one doesn't show that the real capture is slow."], "members": [{"member": "(+2/+1)", "note": "Its own record has further notes. HSE06's is over 2.5."}, {"member": "(+1/0)", "note": "Its own record has further notes. HSE06's rests on an extended curve."}, {"member": "(0/-1)", "HSE06": 1.42, "DD-r²SCAN": 1.68, "HISS": 1.51, "r²SCAN": 1.38}]}, {"quantity": "the classical barrier to capturing a hole, in eV, where the level is in the gap and the curves give one under 2.5", "methods_and_checks": ["DFT, in supercells of 120 to 224 sites, with the screened hybrid HSE06, r²SCAN with 1/ε∞ of exact exchange (DD-r²SCAN), the middle-range hybrid HISS and plain r²SCAN. Each has its own band edges and its own curves, along the line between the two charges' minima. A small v is a vacancy. These missed their lab check: half of 16 in HSE06 were 0.12 to 2.3 eV where the measured activation energy is under 0.09, so a high one doesn't show that the real capture is slow."], "members": [{"member": "(+2/+1)", "note": "Its own record has further notes. HSE06's, DD-r²SCAN's and HISS's rest on an extended curve.", "DD-r²SCAN": 0.04, "HISS": 0.07}, {"member": "(+1/0)", "note": "Its own record has further notes. HSE06's, DD-r²SCAN's and HISS's rest on an extended curve.", "DD-r²SCAN": 0.03, "HISS": 0.07}, {"member": "(0/-1)", "note": "HSE06's, DD-r²SCAN's and r²SCAN's rest on an extended curve.", "HSE06": 0.03, "DD-r²SCAN": 0.0, "HISS": 0.0}]}]}